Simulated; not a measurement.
{"material": "amorphous Hf₆₅Ba₃₅ oxide", "nominal_atomic_percent": {"Ba": 13.21, "Hf": 24.53, "O": 62.26}, "how_its_cells_were_made": "The learned potential PET-MAD-S 1.6 cooled 6 melts of about 98 atoms (starting temperature 4400 to 4500 K) at 97 to 99 K/ps, with its pressure corrected to DFT's, to 45% of their starting temperature, and then to 300 K in a few ps. VASP, in r²SCAN+rVV10 without spin, then relaxed each glass's atoms and volume at 0 K. Springs kept the hot anions from pairing. So fast a quench leaves more disorder than a real glass has, and the composition may really crystallise or unmix.", "cell": "Number 1 of 6. One cell's values scatter about the glass's.", "atoms_in_the_cell": {"Ba": 13, "Hf": 24, "O": 61}, "structure": {"method": "A learned potential's quench, last relaxed in r²SCAN+rVV10 by our DFT code.", "cubic_cell_side_angstrom": 11.517, "positions_angstrom": {"Ba": [[10.1, 2.35, 8.35], [5.75, 7.36, 6.6], [4.41, 3.03, 5.48], [1.69, 1.1, 11.18], [6.44, 11.3, 5.33], [10.84, 4.44, 1.93], [8.44, 10.93, 9.56], [10.33, 11.05, 1.91], [2.81, 10.88, 3.39], [9.3, 6.8, 7.62], [10.32, 11.1, 5.79], [0.56, 4.65, 9.7], [8.36, 7.13, 3.25]], "Hf": [[6.73, 2.18, 8.0], [1.52, 0.87, 7.63], [11.34, 4.67, 5.52], [4.63, 11.02, 8.74], [6.05, 11.31, 0.92], [7.8, 5.26, 11.38], [5.83, 2.52, 10.92], [3.48, 6.95, 3.79], [4.64, 4.84, 9.46], [10.25, 7.46, 11.11], [5.19, 8.17, 1.2], [3.17, 7.95, 9.54], [7.31, 2.59, 2.86], [0.17, 9.07, 8.73], [2.53, 5.56, 6.62], [1.14, 2.02, 4.6], [0.2, 8.2, 4.72], [7.94, 4.24, 5.44], [6.62, 8.02, 10.02], [1.33, 8.61, 1.03], [2.85, 8.92, 6.37], [8.96, 2.16, 0.07], [3.81, 3.21, 1.92], [2.55, 5.57, 0.55]], "O": [[4.71, 1.58, 0.9], [8.2, 4.4, 3.46], [4.66, 9.23, 9.89], [3.71, 4.49, 7.75], [0.07, 1.74, 6.36], [5.02, 2.75, 9.16], [11.2, 3.32, 4.09], [3.26, 7.25, 7.6], [6.32, 6.72, 0.28], [7.25, 2.3, 4.85], [1.44, 10.53, 1.27], [6.64, 3.85, 6.96], [9.5, 4.08, 10.9], [3.27, 5.31, 2.41], [10.87, 6.3, 4.5], [4.1, 5.73, 5.21], [5.68, 0.34, 10.36], [1.85, 3.7, 0.68], [5.26, 6.79, 9.19], [6.71, 9.35, 0.15], [10.13, 9.14, 4.04], [2.15, 9.31, 8.26], [0.6, 5.39, 7.26], [4.54, 9.89, 7.04], [2.88, 5.9, 10.06], [8.19, 0.93, 7.31], [0.31, 0.47, 3.77], [11.07, 8.49, 6.83], [1.36, 9.8, 5.37], [5.4, 3.36, 3.02], [7.91, 0.41, 0.38], [4.06, 8.67, 4.76], [10.56, 1.25, 10.98], [5.33, 7.34, 2.92], [6.61, 4.55, 9.93], [6.63, 0.57, 2.74], [2.58, 1.13, 5.9], [7.72, 6.2, 5.57], [7.67, 2.11, 9.82], [0.71, 6.37, 0.48], [4.37, 4.1, 11.45], [1.46, 8.64, 10.48], [11.51, 11.07, 8.17], [2.92, 0.28, 9.01], [11.18, 7.02, 9.38], [10.87, 8.62, 1.11], [9.62, 4.21, 6.5], [1.82, 4.05, 5.37], [7.17, 3.4, 0.78], [10.16, 9.24, 10.08], [5.43, 0.85, 7.36], [9.21, 2.18, 2.03], [3.34, 7.63, 0.59], [2.72, 2.16, 3.19], [1.96, 7.17, 5.39], [4.75, 10.04, 1.78], [9.2, 6.29, 1.0], [8.39, 6.9, 10.12], [1.7, 8.03, 3.0], [1.12, 2.3, 8.85], [7.3, 8.82, 8.37]]}}, "density": {"method": "The volume that VASP's r²SCAN+rVV10 gave after the learned potential's quench.", "known_error": "It was 4% from the measured density (root mean square) in 45 oxide glasses and dense films.", "g_per_cm3": 7.66}, "thermal_conductivity": {"method": "Calculated by the harmonic theory of Allen and Feldman, in r²SCAN+rVV10 without spin, by our plane-wave PAW DFT code. That relaxed the cell's atoms again at its volume, to 0.003 eV/Å, and found its force constants by perturbation theory, at 500 eV and Γ. They were interpolated to 4×4×4 wavevectors, with the long-ranged forces of the Born charges. A mode's diffusivity sums its couplings to the others by the heat flux, and we gave that sum's delta function a Gaussian's standard deviation of 0.94 meV, which is four spacings of the lower half of the modes. The modes have Bose–Einstein statistics, and the structure is frozen at every temperature. Anharmonicity, the long free paths of sound waves, any electrons' heat and a film's interfaces are left out.", "known_error": "It usually reads low, and it failed its check on films. For about 55 bulk oxide glasses at room temperature, it gave a median 0.8 of the measured value, and 0.65 to 1.1 for eight in ten. About a quarter of those were measured as diffusivities, which we multiplied by our own heat capacities. For 19 oxide and nitride films the median was 0.8 too, but that range was 0.5 to 1.6, and it predicted the changes between one laboratory's films no better than assuming none. In–Zn and In–Ga–Zn oxides read 0.45 to 0.75, and no oxide of Hf or Zr could be checked. Other temperatures are nearly unchecked, and the cold values can be much lower still, as Si₃N₄'s was at 100 K.", "at_300_k_w_per_m_k": 0.597, "along_x_y_and_z_at_300_k_w_per_m_k": [0.543, 0.596, 0.653], "by_temperature_w_per_m_k": {"100 K": 0.333, "150 K": 0.434, "200 K": 0.508, "250 K": 0.56, "300 K": 0.597, "400 K": 0.642, "500 K": 0.667, "600 K": 0.681}}, "dielectric_response": {"method": "Perturbation theory in r²SCAN+rVV10 by our DFT code, on a shifted 2×2×2 mesh, with the ions' part from the harmonic modes at Γ. One soft mode can dominate that part in a cell.", "known_error": "These weren't themselves checked against measurements. In 356 oxide cells both constants were a median 2% above those of a method in VASP, whose static constant erred by about 25% against measured oxides. That one was 1.6 to 1.8 times too high for five of nine films with much La or Zr, and only 0.4 to 0.6 of the four highest measured constants, those of Nb₂O₅, SrTa₂O₆, LaLuO₃ and a bismuth borate.", "electronic_dielectric_constant": 3.86, "static_dielectric_constant": 17.5, "mean_born_charges_e": {"Ba": 2.77, "Hf": 4.62, "O": -2.41}}, "run_times": ["r²SCAN+rVV10 relaxation, perturbation theory with a field and Allen–Feldman sums in our DFT code (98 atoms): 953 s on 16 vCPUs (AMD EPYC)."]}